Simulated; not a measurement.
{"formula": "CaSe", "space_group": "Fm-3m", "property": "the electronic and static permittivities, Born charges and optical vibrations at Γ", "method": {"name": "the dielectric response, starting from the crystal as relaxed in PBEsol", "program": "our DFT code", "run_in": "PBEsol", "as_run": ["Our DFT code calculated the response to a field and the vibrations at Γ by perturbation theory in PBEsol, for the relaxed crystal. The k-mesh may be coarse for the vibrations. It wasn't refined further, since a small error in their forces would change the static permittivity by under 4%."], "by_quantity": ["birefringence: PBEsol, of the electrons alone, at long wavelengths; in size", "refractive index: PBEsol, of the electrons alone, at long wavelengths"], "in_general": "Perturbation theory gives the electronic permittivity and, except in most magnets, the Born charges. Where it can't take the ground state's functional, another stands in. Harmonic vibrations give the ions' part. Against measurements, r²SCAN's electronic permittivity was typically 5% off (HSE06's 2%), at worst 31% high or 66% low, and the top frequency 3%. Across 120 crystals, r²SCAN's static permittivity was typically 4% off below 20, and 21% above. Our DFT code gives the electrons' response and force constants. A repeat uses VASP. Our own scripts take slopes where runs give only forces or Berry phases, impose symmetry and sum rules, find the modes, and apply Gonze and Lee's formulas."}, "caution": "Some of these results are doubtful; see the notes after them.", "values": {"electronic_permittivity": 5.84, "static_permittivity": 12.0, "refractive_index": 2.417, "birefringence": 0, "lowest_optical_vibration_at_Γ_in_cm⁻¹": 182, "highest_vibration_at_Γ_without_the_longitudinal_shift_in_cm⁻¹": 182, "highest_vibration_at_Γ_with_the_longitudinal_shift_in_cm⁻¹": 260}, "structure": {"cell": {"a": 5.869}, "sites": [["Ca", "4a", 0, 0, 0], ["Se", "4b", 0.5, 0.5, 0.5]], "relaxed_in": "PBEsol", "starting_structure": "a measured one from the Crystallography Open Database"}, "notes_on_the_results": {"notes": ["Our DFT code calculated the response to a field and the vibrations at Γ by perturbation theory in PBEsol, for the relaxed crystal. The k-mesh may be coarse for the vibrations. It wasn't refined further, since a small error in their forces would change the static permittivity by under 4%.", "Electronic permittivity ε∞, with the ions held: 5.84. Well below the gap and above the vibrations, the mean gives a refractive index of 2.417.", "Born charges in e, as means over directions: Ca +2.35, Se −2.35.", "Static permittivity, with the ions free and the cell held: 12.0. The ions' part comes from the vibration at 182 cm⁻¹, whose kinetic energy is 66% Ca and 34% Se.", "Optical vibrations at Γ, without the longitudinal shift, in cm⁻¹: 182* (×3). Those marked * are infrared-active. With the field that a long polar wave brings, the highest frequency in any direction is 260 cm⁻¹."]}, "run_times": {"this_calculation": ["Our DFT code, PBEsol DFPT Γ-point phonons, permittivity and Born charges with their ground state (2 atoms, 7×7×7 k-mesh, 8×8×8 k-mesh for the field's response in a reduced basis): 11 s on 4 vCPUs (Intel Xeon)."]}}